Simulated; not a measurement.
{"formula": "Li3NpV2S6", "space_group": "C2/m", "property": "refractive index and optical absorption", "method": {"name": "r²SCAN by independent particles, moved to HSE06's gap, without excitons, local fields, phonons or spin–orbit coupling", "program": "dft", "known_error": "We have no test on magnets, and in our tests on 54 other crystals with direct gaps over 1.2 eV, it missed the refractive index measured below the gap by 3% on average."}, "notes": ["Spin–orbit coupling, which is left out, splits a partly filled f shell, and may change the gap and this spectrum markedly.", "HSE06 can open a false gap in a magnetic chalcogenide, pnictide or intermetallic compound of V, Cr, Fe, Co or Ni that is really a metal, or make a real gap far too wide: in one of our tests three times the measured one.", "The onsets share the error of HSE06's gap. We have no test on such magnets, and in our tests on four magnetic dioxides of actinides HSE06 missed the measured gap by 0.3 eV on average.", "The remaining notes are on the crystal's structure and ground state.", "A partly filled 5f shell has several states in r²SCAN, and a calculation can end in one that is up to 0.1 eV per atom above the lowest, with another gap and another ranking of the magnetic orders.", "The ground state's moments on neptunium are the spins alone, without the orbital moments that spin–orbit coupling brings. The real moments on neptunium, and their order, may be quite different, or they may vanish.", "r²SCAN puts the filled 5f levels of neptunium too high and the empty ones too low, so the real gap may be much wider than r²SCAN's.", "r²SCAN can choose the wrong magnetic order, or give one to a crystal that really has none."], "caution": "Some of these results are doubtful; see the notes after them.", "structure": {"cell": {"a": 6.352, "b": 10.822, "c": 6.495, "beta": 108.91}, "sites": [["Li", "2a", 0, 0, 0], ["Li", "4g", 0, 0.3277, 0], ["Np", "2d", 0, 0.5, 0.5], ["V", "4h", 0, 0.1573, 0.5], ["S", "4i", 0.2287, 0, 0.7449], ["S", "8j", 0.2459, 0.1779, 0.2652]], "relaxed_in": "r²SCAN", "starting_structure": "a calculated one from the Alexandria database"}, "values": {"refractive_index_at_long_wavelengths": 2.81, "electronic_permittivity": 8.0, "refractive_index_at_589_nm": 2.53, "refractive_index_at_589_nm_by_polarisation": {"along b": 1.96, "nearly perpendicular to the ab plane": 2.55, "at 4° from a": 3.09}, "birefringence_at_long_wavelengths": 0.713, "birefringence_at_589_nm": 1.129, "abbe_number": null, "onset_of_direct_absorption_at_1_per_μm_eV": 1.41, "onset_above_band_gap_eV": 0.06, "onset_of_direct_absorption_at_10_per_μm_eV": 1.44, "direct_absorption_at_589_nm_per_μm": 11, "efficiency_of_an_ideal_solar_cell_0.5_μm_thick_by_direct_absorption_percent": 30.7}, "ground_state": {"method": "r²SCAN", "program": "dft", "energy_above_hull_meV_per_atom": 1, "magnetic_order": "antiferromagnetic"}, "notes_on_the_results": {"notes": ["Every transition is moved up by 0.90 eV, which makes the least direct gap 1.41 eV, as in HSE06. The band gap in HSE06 is 1.35 eV, and without phonons nothing is absorbed between the two.", "The transition across r²SCAN's least direct gap is weak: its Kane energy 2|p|²/m is 0.03 eV, as a mean over polarisations. The first transition at that point whose mean Kane energy is 1 eV or more lies 2.96 eV higher. But absorption is strong just above that gap, so the transition across the least direct gap doesn't describe the edge.", "The polarisations' onsets lie close together: their spread, from where one reaches 1 per μm to where all do, is 0.07 eV.", "Up to 8 eV, the mean ε₂, smoothed by 0.1 eV, has peaks of 7.1 at 1.6 eV, 3.6 at 2.5 eV and 8.4 at 5.0 eV.", "Light of 589 nm lies above the direct gap, so the index there is the real part of a complex one, which we haven't tested and which can change fast with the wavelength. The mean index rises by 0.2737 from 656 to 486 nm, for an Abbe number of 5.5, which doesn't count, since the crystal absorbs at or near those wavelengths.", "The mean indices, the absorption, its onsets and the efficiency are from n and k averaged over the three principal polarisations, whose permittivities are the eigenvalues of the complex tensor. The electronic permittivity is the mean of those eigenvalues in the static limit, and so needn't be the mean index squared. At 589 nm the three polarisations have indices of 1.96, 2.55 and 3.09, and coefficients 4πk/λ of 23, 5.3 and 4.4 per μm. Where the polarisations differ much, a real film or powder can be far from their mean, depending on its grains' size and orientation.", "Sunlight (AM1.5G) offers 34.7 mA/cm² above the band gap of 1.35 eV, of which a film 500 nm thick on a mirror, with no reflection at its front, absorbs 31.7 by direct transitions. With only the radiative loss of a perfect absorber with that gap, a film's efficiency would be 30.7%. That is as uncertain as the absorption near the edge.", "The shift exceeds the gap that it corrects, so the strength of the absorption near the edge is uncertain. Where that absorption is strong, the index is uncertain too, even at long wavelengths. In a magnet one shift for all transitions is crude, and those within an ion's own shell, which colour many such crystals, are missing. With Np, spin–orbit coupling could lower the edge by anything from almost nothing to about 1.2 eV, and no value from this spectrum is corrected for that. If p, d or f levels of Np form a band edge, spin–orbit coupling mixes them, which can brighten a weak or forbidden transition, though not one that parity forbids. r²SCAN misplaces the f levels of Np, so the transitions from or to them are unreliable."]}, "run_times": {"this_property": ["HSE06 single point with band energies, 2 runs (24 atoms, 24 k-points, bands at 4 k-points, spin-polarised): 10 to 16 min each on 16 vCPUs (Intel Xeon).", "PBEsol+U single point, 4 runs (24 atoms, 9 k-points, spin-polarised): 21 s to 5.7 min each on 4 vCPUs (Intel Xeon), summing to 12 min.", "PBEsol+U search for the lowest filling of the orbitals (24 atoms, 9 k-points, spin-polarised, light settings): 6.0 min on 4 vCPUs (Intel Xeon).", "r²SCAN single point with independent-particle optics, 2 runs (24 atoms, 96 k-points, spin-polarised): 62 s (1 k-point for the optics, 77 empty bands) and 19 min (128 empty bands, k·p interpolation between the k-points) on 16 vCPUs (Intel Xeon).", "Together these used 13 vCPU-hours."]}}